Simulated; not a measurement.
{"formula": "Hf2TiPt4Sb4", "space_group": "I-42m", "property": "electronic permittivity and Born charges", "method": {"name": "HSE06 perturbation theory, with the ions held, on the structure from r²SCAN", "program": "dft", "known_error": "In our tests of HSE06 on 19 crystals without moments, the electronic permittivity was typically 2% from the measured one, and at worst 35% too low."}, "notes": ["The indices and the reflectance, at normal incidence, hold well below the gap and above the vibrations, and the polarisability is by Clausius and Mossotti's relation. A single permittivity is a mean over directions, and the single index and the reflectance follow from the mean electronic permittivity. The principal indices are listed lowest first, and the birefringence is their spread.", "Tensors have x along a and y in the plane of a and b, and a Born tensor is that of the atom at its site's listed position, with a row for each direction of the field. An element's sites are numbered in the structure's order.", "The structure's stability wasn't tested in HSE06.", "The values leave out spin–orbit coupling."], "caution": "Some of these results are doubtful; see the notes after them.", "structure": {"cell": {"a": 6.305, "c": 12.387}, "sites": [["Hf", "4d", 0, 0.5, 0.25], ["Ti", "2a", 0, 0, 0], ["Pt", "8i", 0.2299, 0.2299, 0.1284], ["Sb", "4c", 0, 0.5, 0], ["Sb", "4e", 0, 0, 0.2685]], "relaxed_in": "r²SCAN", "starting_structure": "a calculated one from the Open Quantum Materials Database"}, "values": {"electronic_permittivity": 15.3, "refractive_index": 3.92, "principal_refractive_indices": [3.846, 3.952, 3.952], "birefringence": 0.106, "reflectance_below_the_gap": 0.352, "electronic_polarisability_Å3_per_formula_unit": 48.6, "electronic_permittivity_tensor": [[15.6, 0, 0], [0, 15.6, 0], [0, 0, 14.8]], "born_charges_e": [{"site": "Hf", "mean": 2.6, "tensor": [[2.51, 0.37, 0], [-0.37, 2.51, 0], [0, 0, 2.77]]}, {"site": "Ti", "mean": 2.69, "tensor": [[2.89, 0, 0], [0, 2.89, 0], [0, 0, 2.28]]}, {"site": "Pt", "mean": -3.32, "tensor": [[-3.32, 0.03, -0.01], [0.03, -3.32, -0.01], [-0.43, -0.43, -3.33]]}, {"site": "Sb1", "mean": 1.19, "tensor": [[1.43, 0, 0], [0, 1.17, 0], [0, 0, 0.97]]}, {"site": "Sb2", "mean": 1.52, "tensor": [[1.39, 0.22, 0], [0.22, 1.39, 0], [0, 0, 1.78]]}]}, "ground_state": {"method": "r²SCAN", "program": "dft", "energy_above_hull_meV_per_atom": 4, "magnetic_order": "none"}, "notes_on_the_results": {"notes": ["Where the gap without exact exchange is narrow or closed, as it is here, HSE06's electronic permittivity can be far off.", "The remaining notes are on the crystal's structure and ground state.", "Without spin–orbit coupling, a narrow gap in r²SCAN of a compound of Sb, Te, Hg or Tl can be too wide as well as too narrow."]}, "run_times": {"this_property": ["HSE06 single point (11 atoms, 32 k-points): 24 s on 16 vCPUs (AMD EPYC).", "HSE06 DFPT permittivity and Born charges with their ground state (11 atoms, 32 k-points, further k-points of its own for the field's response): 3.4 min on 16 vCPUs (AMD EPYC).", "Together these used 60 vCPU-minutes."]}}